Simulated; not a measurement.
{"material": "amorphous Si₈₂Na₁₀Zr₈ oxide", "family": "silicate glasses and oxynitrides", "design": {"base": "Si", "second": "Zr", "second_percent": 8, "third": "Na", "third_percent": 10, "fourth": null, "fourth_percent": 0, "nitrogen": 0}, "nominal_atomic_percent": {"Na": 3.51, "O": 64.91, "Si": 28.77, "Zr": 2.81}, "method": "One cell of this glass, which learned potentials quenched from the melt and DFT then relaxed. One cell's values scatter about the glass's. Springs kept the hot anions from pairing. So fast a quench leaves more disorder than a real glass has, and the composition may really crystallise or unmix. VASP then calculated the cells in r²SCAN+rVV10 at one k-point, without spin. A cell counts as relaxed if no force is over 0.15 eV/Å. A learned potential proposes how the ions follow a strain or a field, and directions in which it slides are pinned. That can leave one cell's modulus a fifth too high. The moduli are Voigt's averages, an upper bound. Neighbours are counted within 1.32 times the cation's usual distance to its three nearest anions, and their means are over the cations. The mean bond length averages each kind of bond's median. The formation energy is from the elements' crystals and molecules, whose runs had their own cutoff and k-meshes, with no correction. The electrons' responses are plain r²SCAN's. The spectrum is of independent electrons on a finer mesh, with the empty bands raised by HSE06's shift. Tauc's line is fitted where α is 30,000 to 200,000 per cm, and no gap is given where it ends well below the cells' lowest transitions. The index is at 633 nm, from ε∞ in a finite field, with that spectrum's dispersion.", "check_against_measurements": {"summary": "Against measurements on dense films and bulk glasses of oxides and oxynitrides, this method's mean error, and its root-mean-square error in a change, were: density 1% low and 5% (45 cases); Young's modulus 18% low and 21% (29 cases); index 1% high and 3% (34 cases); dielectric constant κ 3% low and 37% (76 cases); Tauc gap 13% low and 23% (31 cases, and 1 with no value). Over amorphous materials of all sorts, they were 1% high and 2% for 50 bond lengths, and 1% high and 13% for 53 coordination numbers. No formation energy or thermal conductivity was compared.", "properties": {"density": {"bar": "met", "least_change_taken_as_resolved": "12%"}, "Young's modulus": {"bar": "missed, with an error in a change of 21% (23% among films), against a bar of 11% and 64% for predicting no change", "least_change_taken_as_resolved": "26%"}, "refractive index": {"bar": "missed, with an error in a change of 4.1% among films, against a bar of 3.5% and 19% for predicting no change", "least_change_taken_as_resolved": "7%"}, "dielectric constant κ": {"bar": "missed, with an error in a change of 37% (45% among films), against a bar of 15% and 90% for predicting no change", "least_change_taken_as_resolved": "45%"}, "Tauc gap": {"bar": "missed, with an error in a change of 23%, against a bar of 9% and 39% for predicting no change", "least_change_taken_as_resolved": "26%"}, "mean bond length": {"bar": "missed, with an error in a change of 2.7% among films, against a bar of 2% and 22% for predicting no change", "least_change_taken_as_resolved": "4%"}, "mean coordination number": {"bar": "missed, with an error in a change of 13% (15% among films), against a bar of 10% and 69% for predicting no change", "least_change_taken_as_resolved": "17%"}}}, "atoms_in_the_cell": {"Na": 4, "O": 66, "Si": 29, "Zr": 3}, "density_g_per_cm3": 2.601, "youngs_modulus_gpa": 70.555, "mean_coordination": 4.333, "mean_bond_length_angstrom": 1.809, "formation_energy_ev_per_atom": -2.99, "static_dielectric_constant": 5.228, "refractive_index": 1.544, "bulk_modulus_gpa": 47.701, "shear_modulus_gpa": 28.144, "electronic_dielectric_constant": 2.351, "hse06_gap_between_levels_at_gamma_ev": 5.906, "failures": [], "structure_from_the_learned_potential": {"cubic_cell_side_angstrom": 11.279, "positions_angstrom": {"Na": [[9.754, 3.013, 10.802], [7.559, 1.925, 9.236], [8.758, 4.941, 8.265], [1.68, 8.035, 10.038]], "O": [[7.641, 10.519, 1.137], [3.475, 4.883, 5.85], [2.651, 6.618, 4.025], [3.437, 9.043, 3.126], [9.691, 0.913, 6.41], [5.969, 9.286, 10.773], [8.909, 8.265, 6.729], [3.994, 0.158, 4.022], [4.287, 2.12, 1.517], [0.596, 11.006, 2.679], [0.17, 8.434, 7.409], [9.99, 1.608, 2.647], [8.797, 0.861, 10.817], [6.854, 5.627, 1.094], [4.487, 6.641, 1.701], [8.814, 5.662, 10.703], [2.778, 4.131, 2.522], [1.038, 8.21, 2.71], [8.088, 8.168, 4.281], [1.137, 2.264, 2.808], [8.361, 8.299, 10.933], [5.313, 4.281, 2.622], [9.874, 9.871, 8.931], [5.845, 9.439, 3.802], [8.837, 5.839, 5.379], [4.793, 10.798, 1.688], [6.328, 10.468, 8.459], [9.619, 10.405, 4.365], [6.765, 1.522, 7.227], [10.907, 7.192, 10.998], [0.568, 2.105, 7.174], [0.179, 4.701, 2.121], [3.941, 4.538, 0.318], [6.369, 5.786, 9.74], [10.309, 9.91, 0.867], [7.355, 3.812, 5.942], [9.549, 7.22, 8.844], [5.266, 3.602, 7.374], [2.708, 3.415, 7.892], [6.195, 6.623, 3.596], [5.28, 2.17, 5.166], [8.594, 3.69, 3.614], [10.651, 7.708, 4.961], [3.458, 0.571, 10.921], [3.808, 9.89, 9.28], [2.519, 0.843, 8.497], [7.443, 3.52, 10.681], [0.122, 1.245, 0.472], [2.036, 6.546, 0.668], [6.089, 0.952, 11.198], [5.455, 7.974, 8.55], [1.305, 6.37, 6.247], [4.928, 11.145, 6.398], [1.311, 10.412, 10.088], [1.717, 8.756, 5.186], [9.952, 3.511, 5.918], [6.914, 8.223, 1.8], [9.587, 2.773, 8.424], [4.018, 6.938, 10.422], [7.591, 1.835, 1.845], [8.051, 1.27, 4.396], [7.59, 10.636, 6.091], [1.228, 4.396, 4.507], [2.865, 1.527, 6.012], [9.916, 7.606, 2.266], [4.115, 5.711, 8.225]], "Si": [[1.26, 3.845, 2.966], [4.655, 0.792, 0.685], [2.181, 5.529, 5.148], [0.648, 7.835, 5.996], [4.548, 10.197, 3.16], [5.759, 5.798, 2.266], [4.093, 3.686, 1.727], [9.067, 7.459, 5.33], [6.417, 11.201, 7.024], [6.196, 2.784, 6.348], [10.237, 2.322, 7.05], [5.048, 6.557, 9.231], [2.276, 8.177, 3.751], [2.729, 11.071, 9.708], [7.235, 9.093, 0.495], [3.866, 4.397, 7.343], [7.581, 0.78, 0.598], [8.722, 4.217, 5.15], [3.554, 6.138, 0.482], [0.188, 1.163, 2.1], [7.283, 5.044, 10.929], [9.395, 7.157, 10.463], [8.804, 0.13, 5.303], [6.748, 8.147, 3.396], [5.372, 9.43, 9.275], [9.904, 8.579, 7.999], [2.137, 1.962, 7.404], [4.225, 0.938, 5.392], [8.556, 2.12, 3.111]], "Zr": [[10.602, 10.964, 10.623], [10.563, 9.463, 2.831], [0.178, 6.638, 1.582]]}}, "structure_relaxed_by_dft": {"cubic_cell_side_angstrom": 11.26, "positions_angstrom": {"Na": [[9.77, 2.998, 10.794], [7.547, 1.942, 9.208], [8.888, 4.936, 8.274], [1.684, 8.019, 10.064]], "O": [[7.627, 10.512, 1.14], [3.465, 4.88, 5.841], [2.632, 6.597, 4.004], [3.419, 9.012, 3.076], [9.677, 0.903, 6.404], [5.944, 9.275, 10.762], [8.882, 8.253, 6.717], [3.946, 0.14, 4.014], [4.288, 2.114, 1.513], [0.595, 10.949, 2.676], [0.162, 8.444, 7.388], [9.969, 1.585, 2.624], [8.782, 0.873, 10.792], [6.878, 5.61, 1.127], [4.499, 6.635, 1.706], [8.821, 5.658, 10.701], [2.769, 4.108, 2.518], [1.008, 8.178, 2.697], [8.078, 8.177, 4.267], [1.138, 2.229, 2.831], [8.333, 8.288, 10.908], [5.305, 4.27, 2.635], [9.826, 9.867, 8.91], [5.815, 9.427, 3.809], [8.83, 5.84, 5.354], [4.795, 10.78, 1.682], [6.326, 10.464, 8.452], [9.601, 10.39, 4.353], [6.762, 1.525, 7.196], [10.902, 7.209, 10.982], [0.566, 2.106, 7.147], [0.163, 4.65, 2.113], [3.952, 4.537, 0.322], [6.36, 5.796, 9.77], [10.272, 9.887, 0.855], [7.328, 3.811, 5.883], [9.545, 7.21, 8.83], [5.251, 3.583, 7.343], [2.696, 3.42, 7.892], [6.189, 6.613, 3.613], [5.272, 2.152, 5.126], [8.614, 3.7, 3.581], [10.634, 7.715, 4.942], [3.441, 0.564, 10.906], [3.803, 9.878, 9.251], [2.504, 0.85, 8.489], [7.449, 3.51, 10.677], [0.143, 1.23, 0.474], [2.03, 6.518, 0.7], [6.076, 0.951, 11.158], [5.454, 7.964, 8.531], [1.287, 6.365, 6.238], [4.915, 11.126, 6.385], [1.304, 10.374, 10.067], [1.727, 8.748, 5.165], [9.921, 3.512, 5.923], [6.89, 8.217, 1.803], [9.581, 2.752, 8.428], [3.999, 6.941, 10.41], [7.563, 1.837, 1.842], [8.042, 1.285, 4.39], [7.573, 10.609, 6.073], [1.215, 4.379, 4.506], [2.861, 1.541, 6.002], [9.865, 7.566, 2.253], [4.126, 5.698, 8.221]], "Si": [[1.254, 3.814, 2.969], [4.646, 0.787, 0.676], [2.166, 5.518, 5.141], [0.651, 7.84, 5.981], [4.522, 10.173, 3.146], [5.765, 5.785, 2.282], [4.091, 3.678, 1.729], [9.05, 7.458, 5.313], [6.406, 11.184, 7.008], [6.183, 2.778, 6.309], [10.217, 2.312, 7.04], [5.044, 6.555, 9.229], [2.261, 8.157, 3.723], [2.718, 11.046, 9.685], [7.214, 9.084, 0.498], [3.861, 4.392, 7.334], [7.565, 0.79, 0.59], [8.709, 4.221, 5.124], [3.552, 6.135, 0.494], [0.195, 1.135, 2.103], [7.288, 5.037, 10.929], [9.387, 7.159, 10.453], [8.784, 0.132, 5.291], [6.727, 8.141, 3.4], [5.367, 9.419, 9.256], [9.877, 8.574, 7.981], [2.131, 1.967, 7.393], [4.207, 0.932, 5.372], [8.546, 2.124, 3.095]], "Zr": [[10.58, 10.951, 10.597], [10.517, 9.429, 2.817], [0.155, 6.591, 1.579]]}}, "run_times": ["melt and quench on the learned potential PET-MAD-S 1.6 (with VASP's single points, to correct its pressure), 6 runs (99 to 102 atoms): 5,955 to 6,987 s each on 4 vCPUs (AMD EPYC).", "r²SCAN+rVV10 relaxation in VASP, 6 runs (99 to 102 atoms): 425 to 2,200 s each on 16 vCPUs (AMD EPYC, Intel Xeon).", "r²SCAN response to a field in VASP, 4 runs (99 to 102 atoms): 851 to 2,695 s each on 16 vCPUs (AMD EPYC, Intel Xeon).", "r²SCAN response to a field in VASP (again, by damped steps, as the Born charges had missed their sum rule), 3 runs (99 to 102 atoms): 1,030 to 2,460 s each on 16 vCPUs (AMD EPYC, Intel Xeon).", "r²SCAN+rVV10 force constants in VASP, 4 runs (99 to 102 atoms): 1,300 to 1,603 s each on 16 vCPUs (AMD EPYC, Intel Xeon).", "r²SCAN+rVV10 elastic constants in VASP, 6 runs (99 to 102 atoms): 1,338 to 2,558 s each on 16 vCPUs (AMD EPYC, Intel Xeon).", "HSE06 levels in VASP, 4 runs (99 to 102 atoms): 145 to 246 s each on 16 vCPUs (AMD EPYC, Intel Xeon).", "r²SCAN optical spectrum in VASP, 4 runs (99 to 102 atoms): 487 to 911 s each on 16 vCPUs (AMD EPYC, Intel Xeon)."]}